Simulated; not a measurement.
{"formula": "Y3Ga3Al2O12", "space_group": "Ia-3d", "property": "spin–orbit splittings at the band edges", "method": {"name": "r²SCAN with spin–orbit coupling", "program": "dft", "known_error": "In our tests on 11 semiconductors with no atom heavier than tellurium, r²SCAN's split-off energies were typically 5% under the measured ones (in Carrier and Wei, arXiv:cond-mat/0403409), while its gaps are usually too narrow, and its spin splittings have had only one test against measurement (Sakano et al., arXiv:1205.3005)."}, "notes": ["The bands, and so the gap, were made self-consistent with spin–orbit coupling, with no atom moved.", "The crystal has an inversion, which with time reversal keeps every level twofold, so no band's spins are split.", "The remaining notes are on the crystal's structure and ground state.", "The gap in r²SCAN is typically 20 to 30% too narrow, by our tests."], "structure": {"cell": {"a": 12.157}, "sites": [["Y", "24c", 0.125, 0, 0.25], ["Ga", "24d", 0.375, 0, 0.25], ["Al", "16a", 0, 0, 0], ["O", "96h", 0.0276, 0.0526, 0.6467]], "relaxed_in": "r²SCAN", "starting_structure": "a calculated one from the Open Quantum Materials Database"}, "values": {"r²SCAN_gap_without_the_coupling_eV": 4.64, "r²SCAN_gap_with_the_coupling_eV": 4.63, "valence_top_at": "Γ", "conduction_bottom_at": "Γ", "valence_spin_splitting_meV": 0, "valence_spin_splitting_coefficient_α_eV_Å": 0, "conduction_spin_splitting_meV": 0, "conduction_spin_splitting_coefficient_α_eV_Å": 0}, "ground_state": {"method": "r²SCAN", "program": "dft", "energy_above_hull_meV_per_atom": 0, "magnetic_order": "none"}, "notes_on_the_results": {"notes": ["Without the coupling, the valence edge at Γ is a threefold level. With it, the second pair of levels there lies under 1 meV lower than the first, and the third 39 meV lower. The closest fit to one threefold level has a split-off energy of 39 meV. That doesn't count as a value, since without the coupling another level lies only 220 meV beyond it, and may be among those pairs.", "Without the coupling, the conduction edge isn't a threefold level that lies clear of the other bands, so it gets no split-off energy."]}, "run_times": {"this_property": ["r²SCAN+SOC single point with band energies (80 atoms, 3×3×3 k-mesh, with a search for the band edges over many further k-points): 57 s on 16 vCPUs (Intel Xeon)."]}}